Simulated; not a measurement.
{"formula": "NaLa2OsO6", "space_group": "P2_1/c", "property": "altermagnetism and spin splitting", "method": {"name": "r²SCAN", "program": "dft", "known_error": "Its classing of a given order agreed with a second analysis for all 137 antiferromagnets in our tests, so it is as sure as the calculated order and structure."}, "notes": ["These values belong to the calculated collinear order, which may well not be the real one, and another order would have others.", "The values leave out spin–orbit coupling.", "The remaining notes are on the crystal's structure and ground state.", "With spin–orbit coupling a gap in r²SCAN is usually too narrow, so it needn't be nearer the real one than the gap without.", "The magnetic orders were compared without spin–orbit coupling, which is strong on Os, and can change which is lowest.", "r²SCAN can choose the wrong magnetic order, or give one to a crystal that really has none."], "caution": "The crystal's structure or ground state is in some doubt; see the notes after the results.", "structure": {"cell": {"a": 5.619, "b": 5.951, "c": 9.771, "beta": 124.52}, "sites": [["Na", "2a", 0, 0, 0], ["La", "4e", 0.2311, 0.0641, 0.7476], ["Os", "2d", 0.5, 0, 0.5], ["O", "4e", 0.1638, 0.176, 0.4511], ["O", "4e", 0.269, 0.7215, 0.4383], ["O", "4e", 0.3765, 0.0425, 0.269]], "relaxed_in": "r²SCAN", "starting_structure": "a measured one from the Crystallography Open Database"}, "values": {"is_altermagnet": false, "largest_spin_moment_within_a_sphere_μB": 1.36, "best_other_order_less_best_altermagnet_meV_per_magnetic_atom": -0.5}, "ground_state": {"method": "r²SCAN", "program": "dft", "energy_above_hull_meV_per_atom": 0, "magnetic_order": "antiferromagnetic"}, "notes_on_the_results": {"notes": ["In the calculated order, spins are opposed in all of the Os–Os pairs at 5.62 Å and in half at 5.72 Å. The real crystal's pattern can be another.", "It isn't an altermagnet, since a translation takes one spin's atoms to the other's, which makes the two spins' bands the same at every k-point. Of the orders that were searched, the best altermagnet lies 0.5 meV per Os higher. That compares the best order of each sort on the structure and k-points of the search's rougher runs, and so leaves out what each gains by relaxing.", "The remaining notes are on the crystal's structure and ground state.", "The ground state's band edges weren't searched for again with spin–orbit coupling, so its gap with that may be too wide.", "Without a U, the gap in r²SCAN of a compound with moments on an open d shell can be several times too narrow."]}}